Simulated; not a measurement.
{"formula": "CdTe", "space_group": "P6_3/m", "property": "orbital make-up of the electronic states", "method": {"name": "r²SCAN+rVV10, with Löwdin's projections of the states", "program": "our DFT code", "known_error": "In our tests on 61 crystals, our DFT code and VASP agreed within 0.05 eV on a centre and 1 point on a share nine times in ten, but another choice of orbitals often changes a share by 10 to 60% of itself, and typically moves a centre by 0.1 eV, or by 0.3 for an early metal's d and 0.7 for a metal's p."}, "notes": ["Our DFT code projects the states on free atoms' orbitals, made orthogonal by Löwdin's method, and our own script averages over energy, so counts and shares are approximate.", "A shell's centre is the mean energy of the middle 80% of its filled states, over all its element's atoms, and its marks are the means around their 10% and 90% points. Its count includes its share of the bonds, so a formally empty shell has one too.", "In our tests against measurement (in arXiv:1505.05245 and arXiv:2007.11150), r²SCAN put the d states of Zn and Cd 1.6 to 3.2 eV too high.", "Energies are from the valence-band top, and states are counted down to −17 eV. A shell may have gaps between its marks, so its centre is a mean and needn't be a level. Weight in a distant band can pull a mark far out, and the centre too.", "The shares of the highest filled and the lowest empty state are means over any states that are degenerate with them. Those within 0.3 eV can differ, since a flatter band nearby can outweigh that state.", "These states are calculated without spin–orbit coupling, which would split Te 5p.", "The remaining notes are on the crystal's structure and ground state.", "The gap in r²SCAN+rVV10 is typically 20 to 30% too narrow, by our tests.", "With spin–orbit coupling a gap in r²SCAN+rVV10 is usually too narrow, so it needn't be nearer the real one than the gap without."], "caution": "Some of these results are doubtful; see the notes after them.", "structure": {"cell": {"a": 11.182, "c": 4.702}, "sites": [["Cd", "6h", 0.075, 0.4188, 0.25], ["Te", "6h", 0.0884, 0.6834, 0.25]], "relaxed_in": "r²SCAN+rVV10", "starting_structure": "a calculated one from the Alexandria database"}, "values": {"filled_shells": {"Cd 4d": {"electrons_per_atom": 10.0, "centre_eV": -8.28, "lower_mark_eV": -8.5, "upper_mark_eV": -7.9}, "Te 5s": {"electrons_per_atom": 1.9, "centre_eV": -10.61, "lower_mark_eV": -11.1, "upper_mark_eV": -7.1}, "Te 5p": {"electrons_per_atom": 5.1, "centre_eV": -1.79, "lower_mark_eV": -4.2, "upper_mark_eV": -0.5}}, "shares_within_0.3_eV_of_the_valence_band_top_percent": {"Te 5p": 94, "Cd 4d": 4, "the rest": 2}, "shares_within_0.3_eV_of_the_conduction_band_bottom_percent": {"Te 5s": 22, "Te 5p": 12, "the rest": 66}, "shares_of_the_highest_filled_state_percent": {"Te 5p": 95, "Cd 4d": 4, "the rest": 1}, "shares_of_the_lowest_empty_state_percent": {"Te 5s": 25, "Te 5p": 3, "the rest": 72}}, "ground_state": {"method": "r²SCAN+rVV10", "program": "our DFT code", "energy_above_hull_meV_per_atom": 138, "magnetic_order": "none"}, "notes_on_the_results": {"notes": ["The rest of the states lies in shells that aren't named, such as most elements' outer s, or in no orbital, as between the atoms. At the conduction-band bottom it is so large that the named shells are a poor description. Most metals' empty p shells aren't projected on, so their neighbours' counts and shares take in part of that weight.", "The remaining notes are on the crystal's structure and ground state.", "The crystal lies 138 meV per atom above another structure of this formula, a measured one (COD 9008840) in space group F-43m."]}, "run_times": {"this_property": ["Our DFT code, r²SCAN+rVV10 single point with density of states (12 atoms, 54 k-points, 432-point k-mesh for the density of states): 20 s on 16 vCPUs (AMD EPYC)."]}}